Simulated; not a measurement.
{"formula": "Y2MgNiO6", "space_group": "P2_1/c", "property": "band gap", "method": {"name": "HSE06, without phonons or spin–orbit coupling, but for the values that name the coupling", "program": "dft", "known_error": "In our tests on eight compounds of Cr, Fe, Co or Ni without moments, HSE06's gap was always wider than the measured one, by 0.5 to 2.3 eV, about as much as it lay above plain r²SCAN's."}, "notes": ["If this gap lies between the filled and the empty d levels of Ni, HSE06 may overstate it, since in pyrite it sets such levels over 1 eV farther apart than GW does (Zhang and Jiang, 2021, Front. Chem. 9, 747972).", "Coordinates of k are in the reciprocal axes of the conventional cell."], "structure": {"cell": {"a": 5.212, "b": 5.481, "c": 9.087, "beta": 124.79}, "sites": [["Y", "4e", 0.2658, 0.0666, 0.7491], ["Mg", "2a", 0, 0, 0], ["Ni", "2d", 0.5, 0, 0.5], ["O", "4e", 0.1627, 0.0312, 0.2606], ["O", "4e", 0.2563, 0.6898, 0.0484], ["O", "4e", 0.3682, 0.212, 0.0531]], "relaxed_in": "r²SCAN+U (U = 2.4 eV on Ni)", "starting_structure": "a calculated one from the Open Quantum Materials Database"}, "values": {"band_gap_eV": 3.0, "gap_type": "indirect", "valence_top_at": "Γ", "conduction_bottom_at": "zone-boundary point k = (0.5, 0.5, −0.5)", "least_direct_gap_eV": 3.13, "least_direct_gap_at": "Γ", "band_gap_with_spin_orbit_eV": 2.98}, "ground_state": {"method": "r²SCAN+U", "program": "dft", "energy_above_hull_meV_per_atom": 13, "band_gap_eV": 1.93, "magnetic_order": "none"}, "notes_on_the_results": {"notes": ["The gap with spin–orbit coupling is HSE06's, less the 0.02 eV that the coupling takes from the gap in r²SCAN on this structure.", "In r²SCAN the coupling makes the gap direct."]}, "run_times": {"this_property": ["HSE06 single point with band energies (20 atoms, 54 k-points, bands at 7 k-points): 24 s on 16 vCPUs (AMD EPYC).", "r²SCAN single point (20 atoms, 48 k-points): 10 s on 4 vCPUs (AMD EPYC).", "r²SCAN single point (20 atoms, 200 k-points): 14 s on 16 vCPUs (AMD EPYC).", "r²SCAN single point with band energies, 2 runs (20 atoms, 48 k-points): 7 s (bands at 40 k-points) and 9 s (bands at 104 k-points) on 16 vCPUs (AMD EPYC).", "r²SCAN+SOC single point with band energies (20 atoms, 48 k-points, with a search for the band edges over many further k-points): 12 s on 16 vCPUs (AMD EPYC).", "Together these used 18 vCPU-minutes.", "Of these, the runs added for a hybrid functional (methods run: HSE06) used 6.4 vCPU-minutes.", "Of these, the runs added for a study of the band edges with spin–orbit coupling (methods run: r²SCAN, r²SCAN+SOC) used 12 vCPU-minutes.", "A calculation may also rest on runs that weren't added for it."]}}